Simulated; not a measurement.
{"formula": "AgAu5Sn6", "space_group": "C2/m", "property": "optical response and colour of a metal", "method": {"name": "r²SCAN", "program": "dft", "known_error": "In our tests on 21 metals, its reflectance near 633 nm missed the measured one by 4 percentage points in the median, but by 19 to 28 in copper, TiN and AuAl₂, and in an earlier test by 38 in VN."}, "notes": ["The spectrum is that of independent particles, without local fields or spin–orbit coupling. The free electrons' damping isn't calculated, but taken as 0.1 eV. The transitions between bands are smeared by 0.1 eV, and their lifetimes, which would smooth peaks and dips, are left out.", "A reflectance is a flat surface's at normal incidence, and the colour is that of its mirror reflection in daylight. They and ε are means over polarisations. The film is free-standing and has that mean ε, and the sunlight is AM1.5G. The sphere is far smaller than the wavelength, and a value for a range is a mean over photon energy.", "r²SCAN puts the filled d bands of Au too high, so any transitions from them begin too low, in a true metal by some tenths of an eV.", "The lowest plasmon is taken as the first energy at which ε₁ rises through zero with an ε₂ under 2, or under 5 if that zero is sharp. The strongest peak of energy loss can lie far higher. Over 8 eV ε₁ often grazes zero, so the plasmon can be many eV wide, and another zero could have counted. Its energy hasn't been tested against measurement."], "structure": {"cell": {"a": 7.968, "b": 11.078, "c": 6.378, "beta": 105.56}, "sites": [["Ag", "2a", 0, 0, 0], ["Au", "2d", 0, 0.5, 0.5], ["Au", "4g", 0, 0.3178, 0], ["Au", "4h", 0, 0.1462, 0.5], ["Sn", "4i", 0.271, 0, 0.7706], ["Sn", "8j", 0.2364, 0.3268, 0.732]], "relaxed_in": "r²SCAN", "starting_structure": "a calculated one from the Alexandria database"}, "values": {"unscreened_plasma_energy_of_free_electrons_eV": 7.58, "least_unscreened_plasma_energy_over_polarisations_eV": 7.26, "polarisation_of_plasmon_and_onset": "in the direction in which the crystal conducts best", "lowest_plasmon_eV": 10.56, "interband_onset_eV": null, "reflectance_percent": {"450 nm": 73, "550 nm": 79, "633 nm": 82, "650 nm": 83}, "permittivity_at_633_nm": {"ε1": -24, "ε2": 15}, "interband_ε2": {"0.5 eV": 133, "0.75 eV": 70, "1 eV": 42, "1.25 eV": 30, "1.5 eV": 21, "2 eV": 13, "3 eV": 9.7, "5 eV": 3.7}, "plasmonic_quality_−ε1/ε2_at_633_nm": 1.7, "colour_CIELAB": {"L*": 91, "a*": 1, "b*": 4, "C*": 5}, "sunlight_absorbed_by_an_opaque_piece_percent": 16, "daylight_through_a_10_nm_film_percent": 23, "width_of_hyperbolic_range_eV": 0.0, "absorption_of_a_small_sphere_in_water_um2_per_um3": {"400 to 700 nm": 11, "700 to 1350 nm": 1.4}, "mean_interband_ε2_from_800_to_2500_nm": 52}, "ground_state": {"method": "r²SCAN", "program": "dft", "energy_above_hull_meV_per_atom": 81, "magnetic_order": "none"}, "notes_on_the_results": {"notes": ["The free electrons' plasma energy is 7.58 eV (8.1 nearly perpendicular to the ab plane, 7.3 along b and 7.3 at 3° from a). The plasmon is given for light polarised in the direction in which the crystal conducts best. With the transitions between bands, the lowest plasmon lies at 10.56 eV, where that polarisation's ε₁ rises through zero and ε₂, with the free electrons' part, is 1.2.", "For light polarised in the direction in which the crystal conducts best, the ε₂ of the transitions between bands is already over 1 at 0.3 eV, the lowest energy that is looked at, so no onset is given. A clear window, in which it stays under 1 just above the plasmon, is looked for only where the plasmon lies under 5 eV.", "At 633 nm, depending on the polarisation, the reflectance runs from 80 to 84%, a contrast of 4 points.", "The absorption of a small sphere of it in water has no strong, clear peak between 0.5 and 5 eV, but rises to 149 μm² per μm³ by 5 eV. The sphere's plasmon needs ε₁ near −3.5 and a small ε₂."]}, "run_times": {"this_property": ["r²SCAN single point with independent-particle optics (12 atoms, 240 k-points, 60-point k-mesh for the optics, 179 bands, k·p interpolation between the k-points): 2.0 min on 16 vCPUs (Intel Xeon)."]}}